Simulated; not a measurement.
{"formula": "CaB4S7", "space_group": "Pmn2_1", "property": "point defect", "of": {"defect": "La on Ca's site"}, "method": {"name": "HSE06 supercell at one k-point, with the atoms held where r²SCAN left them after a search in PBEsol, and corrected for its size", "program": "VASP 6.6.1, with our DFT code for the band gap and the permittivities, and pydefect 0.10.1 for the correction"}, "notes": ["Charges from +1 to −1 were calculated, in a supercell of 96 atoms whose images lie 10.9 Å apart. There, at one mean-value k-point, away from Γ, VASP relaxed eleven defect structures with PBEsol, and then, with r²SCAN, the best at each charge that the defect held. A relaxation stops, often at its first step in the second functional, once it is predicted to gain under 4 meV more in the first or 8 meV in the second, and that gain is counted. One that runs out of steps may have up to 50 meV left. The size correction (after Kumagai and Oba) uses a static permittivity of 11.1 to 17.9 by axis.", "VASP then ran HSE06 on four of the defect's structures and on the perfect cell, with the atoms held. Those are the states that were stable in r²SCAN or might become so, with any other spin that lay lowest in PBEsol but that neither of the two could hold, and the hybrid hasn't tested any other charge. The valence-band top is the perfect cell's highest level, moved by r²SCAN's step from its k-point to the true top, and the gap of 3.8 eV is HSE06's by our DFT code.", "This La has its usual valence at a charge of +1, so at −1 the last electrons may be trapped on the host's atoms beside it. Only the nearest neighbours are listed, so longer bonds may be left out.", "The remaining notes are on the crystal's structure and ground state.", "The gap in r²SCAN is typically 20 to 30% too narrow, by our tests."], "caution": "Some of these results are doubtful; see the notes after them.", "values": {"host_band_gap_eV": 3.77, "stable_charges": [1, -1], "transition_levels": [{"charges": "+1/-1", "above_valence_band_eV": 2.77, "below_conduction_band_eV": 1.0}]}, "structure": {"cell": {"a": 13.165, "b": 5.469, "c": 5.27}, "sites": [["Ca", "2a", 0, 0.1569, 0], ["B", "4b", 0.1228, 0.6694, 0.3721], ["B", "4b", 0.2475, 0.1744, 0.389], ["S", "2a", 0, 0.8238, 0.4878], ["S", "4b", 0.1232, 0.3328, 0.4668], ["S", "4b", 0.1255, 0.7124, 1.0106], ["S", "4b", 0.2402, 0.8385, 0.5111]], "relaxed_in": "r²SCAN", "starting_structure": "a calculated one from the Alexandria database"}, "ground_state": {"method": "r²SCAN", "program": "our DFT code", "energy_above_hull_meV_per_atom": 43, "magnetic_order": "none"}, "notes_on_the_results": {"notes": ["As the Fermi level rises through the gap, the defect's charge goes from +1 to −1. (+1/−1) lies 2.77 eV above the valence-band top and 1.00 eV below the conduction-band bottom. It takes more than one electron at once (negative U), and there the charge 0 lies 0.52 eV higher.", "Counting from the valence-band top, the study from r²SCAN's energies, in the same gap, has (+1/−1) at 2.75 eV.", "At a charge of +1, it has 12 S at 3.03 to 3.42 Å, where Ca had 12 S at 2.94 to 3.46 Å. At a charge of −1, it has 2 B at 2.85 Å and 12 S at 3.00 to 3.43 Å, where Ca had 12 S at 2.94 to 3.46 Å, and 2 B atoms have moved 0.9 Å towards the defect's site.", "Where La has a partly filled d or f shell, its levels are less sure, since its structures and spins come from semilocal functionals, and a hybrid too can misplace such a shell. At a charge of −1 the extra electrons spread widely from each of the search's usual starting structures that settled in PBEsol, whose conduction band lies too low. So four distorted starting structures were relaxed again at a k-point where that band lies 0.31 eV higher. The lowest structure that kept those electrons localised was relaxed in r²SCAN at the usual k-point, and kept them there too.", "HSE06 often makes so wide a gap too narrow, by a few tenths of an eV or, in the widest, by over 2 eV, so levels may lie further from one edge or both than is given, and one just inside the true gap may be missed."], "on_the_method": {"known_error": "Twenty donors' levels were 0.13 eV from measured ones on average, but the eight deeper than 0.1 eV were 0.3 off and the worst 1.2."}}, "run_times": {"this_property": ["Our DFT code, r²SCAN single point (24 atoms, 36 k-points): 22 s on 4 vCPUs (Intel Xeon).", "Our DFT code, HSE06 single point with band energies (24 atoms, 18 k-points, bands at 6 k-points): 99 s on 16 vCPUs (AMD EPYC).", "Our DFT code, r²SCAN single point with band energies (24 atoms, 64 k-points, bands at 4 k-points): 52 s on 4 vCPUs (Intel Xeon).", "Our DFT code, r²SCAN DFPT Γ-point phonons, permittivity and Born charges with their ground state (24 atoms, 36 k-points, further k-points of its own for the field's response): 71 s on 16 vCPUs (AMD EPYC).", "Our DFT code, r²SCAN DFPT Γ-point phonons with their ground state (24 atoms, 100 k-points): 90 s on 16 vCPUs (AMD EPYC).", "pydefect, finite-size charge corrections, 19 runs: 2 to 7 s each on 4 vCPUs (AMD EPYC), summing to 71 s.", "Its runs, timed or not, include those on the perfect crystal, and the semilocal search for the defect's structures."]}}